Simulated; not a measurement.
{"material": "R-3 Mo₃Te₄(01-12) on P6₃/mcm Ti₅Si₃(10-10)", "family": "joints between two conductors", "design": {"substrate": "Ti5Si3", "film": "Mo3Te4", "fit": 1}, "method": "One abrupt interface between two stoichiometric slabs in vacuum, at 0 K, with the film strained to the substrate. Indices are on the axes of each space group's standard setting. Each crystal was relaxed beforehand in r²SCAN+rVV10 in VASP. The learned potential PET-MAD ranked its faces and endings, and with D3 chose the arrangement, and but for magnetic metals and some other magnets set the film's thinning and inner displacements and each slab's far face, which DFT holds as they are. r²SCAN+rVV10 in our DFT code (PAW, 480 eV, dipole correction) relaxed up to 6 Å on each side of the interface, and the same atoms of each slab alone, for up to three pairs of endings. The values are those of the pair with the highest work of separation less the cost of its two cuts, which is the potential's less what the bare slabs gain in DFT.", "check_against_measurements": {"summary": "The works were compared with published values for 30 pairs. The 6 pairs of solid elements, whose values rest on estimated surface energies, were 0.27 J/m² off (root mean square), but the 24 of a metal on a carbide, nitride or boride, mostly measured as liquid drops and then raised by 28% (the median by which the solid metals' calculated surface energies exceed their liquids' measured surface tensions), were 1.3 J/m² too high on average, and their differences hardly beat predicting none (1.15 against 1.26 J/m²). The work functions of 41 faces, nearly all of elements, were 0.31 eV off, and 0.11 eV too low on average. Works between other compounds, and the distance, are unchecked. About a fifth of the library was added after this comparison: most of its magnets, ordered alloys and semimetals, every crystal of over 24 atoms, and those with Pr, Nd or a noble gas.", "properties": {"work of separation": {"bar": "missed, with an error in a change of 1.18 J/m², against a bar of 0.45 and 1.44 for predicting no change", "least_change_taken_as_resolved": "1.45 J/m²"}, "contact potential": {"bar": "missed, with an error in a change of 0.41 eV, against a bar of 0.30 and 0.82 for predicting no change", "least_change_taken_as_resolved": "0.45 eV"}}}, "warnings": ["Nothing tests how far the two crystals would react in time, or whether this interface could be grown. Other faces, endings or oxygen contents can give very different values."], "caution": "Some of these results are doubtful; see the notes after them.", "substrate": {"formula": "Ti5Si3", "space_group": "P6_3/mcm", "lattice_lengths_A": [7.44, 7.44, 5.104], "face": "(10-10)", "cells_in_the_ending": 1, "outer_planes_before_relaxing": "Ti₂, Ti₂ at 0.5 Å, Si₂ at 0.9 Å, Si₂ at 2.3 Å", "on_the_relaxed_bare_face": "each element's outermost atom lies at a depth of 0.0 Å for Ti and 0.6 Å for Si", "bare_work_function_eV": 3.68}, "film": {"formula": "Mo3Te4", "space_group": "R-3", "lattice_lengths_A": [10.278, 10.278, 11.773], "face": "(01-12)", "cells_in_the_ending": 1, "outer_planes_before_relaxing": "Te, Te at 0.4 Å, Mo at 1.2 Å, Mo at 1.8 Å (the cut goes through a plane of Te₂, and leaves it partly filled, with Te)", "on_the_relaxed_bare_face": "each element's outermost atom lies at a depth of 0.0 Å for Te and 1.3 Å for Mo", "note": "The lattice lengths are the unstrained crystal's, and the bare levels the strained film's.", "bare_work_function_eV": 5.33}, "fit": "1 cell of Mo₃Te₄(01-12) on 2 of Ti₅Si₃(10-10), with [01-1-1] along [1-210], in 75.9 Å² and 106 atoms; the film is strained by +4.6% and −0.7% in the plane and −0.2% along its normal", "values": {"work_of_separation_J_per_m2": 2.2, "shortest_distance_across_A": 2.53, "contact_potential_eV": 1.66}, "standard_errors": {}, "definitions": {"work_of_separation_J_per_m2": "The energy to part the interface into two relaxed slabs, with the film still strained.", "shortest_distance_across_A": "The shortest distance between an atom of the substrate and one of the film.", "contact_potential_eV": "The film's work function less the substrate's, on the bare faces that join."}, "search": ["the learned potential PET-MAD, with D3's dispersion, relaxed 30 placings of 3 pairs of endings, and has a work of separation of 2.14 J/m² for this one", "Ti₅Si₃ ends, before relaxing and in one cell of its face, in Ti₂, Ti₂ at 0.5 Å, Si₂ at 0.9 Å, Si₂ at 2.3 Å", "Mo₃Te₄ ends, before relaxing and in one cell of its face, in Te, Te at 0.4 Å, Mo at 1.2 Å, Mo at 1.8 Å (the cut goes through a plane of Te₂, and leaves it partly filled, with Te)"], "other_endings": ["in the same DFT with Ti₅Si₃ ending in Si₂, Ti₂ at 0.4 Å, Ti₂ at 0.9 Å, Ti₂Si₂ at 2.5 Å, which ranks 0.78 J/m² behind: contact potential +0.68 eV and work of separation 1.38 J/m², with a bare work function of 4.65 eV for Ti₅Si₃ and Te–Ti nearest across (its joined cell's furthest atom, of Te, moved 0.59 Å)", "in the same DFT with Ti₅Si₃ ending in Ti₂Si₂, Ti₂ at 1.6 Å, Ti₂ at 2.1 Å, Si₂ at 2.5 Å, which ranks 0.82 J/m² behind: contact potential +1.36 eV and work of separation 1.38 J/m², with a bare work function of 3.98 eV for Ti₅Si₃ and Mo–Si nearest across (its joined cell's furthest atom, of Te, moved 1.11 Å)"], "bonding": "shortest distance across 2.53 Å (Te–Ti, the film's atom first); contacts within 1.17 times their covalent radii and 0.7 Å of both atoms' shortest: Te–Ti 11.9 per nm² at 2.53–3.37 Å, Mo–Si 1.3 per nm² at 2.61 Å, Mo–Ti 9.2 per nm² at 2.88–3.26 Å", "structure": {"cell_A": [[0.0, 7.44, 0.0], [-10.207, 0.0, 0.0], [0.0, 0.0, 40.96]], "symbols": "Ti Ti Si Si Ti Ti Ti Ti Si Si Si Si Ti Ti Ti Ti Ti Ti Si Si Ti Ti Ti Ti Si Si Si Si Ti Ti Ti Ti Ti Ti Si Si Ti Ti Ti Ti Si Si Si Si Ti Ti Ti Ti Ti Ti Si Si Ti Ti Ti Ti Si Si Si Si Ti Ti Ti Ti Te Te Mo Mo Te Te Mo Mo Te Te Mo Mo Te Te Te Te Mo Mo Te Te Mo Mo Te Te Mo Mo Te Te Te Te Mo Mo Te Te Mo Mo Te Te Mo Mo Te Te", "substrate_atoms": 64, "positions_from_the_learned_potential_A": [[-1.28, 1.92, 6.8], [-3.82, 5.53, 6.8], [-1.27, 4.53, 6.7], [-3.84, 2.92, 6.7], [-1.27, 6.5, 8.28], [-3.83, 0.94, 8.28], [-5.1, 3.72, 8.85], [-2.55, 3.72, 8.84], [-3.83, 5.99, 9.23], [-1.28, 1.45, 9.23], [-1.28, 5.18, 10.61], [-3.83, 2.25, 10.61], [-5.1, 0.0, 11.0], [-2.55, 0.0, 11.0], [-3.83, 4.65, 11.52], [-1.28, 2.79, 11.52], [-1.28, 5.58, 13.08], [-3.83, 1.86, 13.13], [-1.29, 0.79, 13.11], [-3.83, 6.64, 13.13], [-1.31, 2.78, 14.67], [-3.86, 4.63, 14.71], [-5.11, 7.42, 15.29], [-2.55, 7.43, 15.28], [-3.87, 2.25, 15.65], [-1.26, 5.15, 15.54], [-1.25, 1.46, 17.03], [-3.84, 5.95, 17.04], [-5.18, 3.75, 17.37], [-2.51, 3.72, 17.26], [-3.81, 0.89, 17.96], [-1.24, 6.44, 17.7], [-6.39, 1.92, 6.8], [-8.93, 5.53, 6.8], [-6.37, 4.53, 6.7], [-8.94, 2.92, 6.7], [-6.38, 6.5, 8.28], [-8.93, 0.94, 8.28], [-0.0, 3.72, 8.85], [-7.65, 3.72, 8.84], [-8.93, 5.99, 9.23], [-6.38, 1.45, 9.23], [-6.38, 5.18, 10.61], [-8.93, 2.25, 10.61], [-0.0, 0.0, 11.0], [-7.65, 0.0, 11.0], [-8.93, 4.65, 11.52], [-6.38, 2.79, 11.52], [-6.38, 5.58, 13.14], [-8.93, 1.86, 13.1], [-6.37, 0.81, 13.13], [-8.92, 6.64, 13.11], [-6.4, 2.81, 14.73], [-8.93, 4.65, 14.68], [-10.2, 7.43, 15.24], [-7.65, 0.02, 15.27], [-8.97, 2.28, 15.58], [-6.43, 5.2, 15.67], [-6.36, 1.46, 17.06], [-8.89, 5.98, 17.03], [-10.21, 3.71, 17.36], [-7.7, 3.68, 17.4], [-8.88, 0.95, 17.79], [-6.33, 6.55, 18.0], [-6.02, 2.24, 34.26], [-7.55, 6.08, 33.83], [-5.28, 7.35, 32.97], [-7.55, 1.0, 32.38], [-2.92, 1.07, 32.16], [-4.27, 4.95, 31.94], [-5.37, 2.19, 31.6], [-6.75, 6.04, 31.19], [-7.89, 3.3, 30.87], [-9.32, 7.09, 30.73], [-4.58, 7.33, 30.34], [-6.96, 0.87, 29.76], [-0.98, 2.74, 29.35], [-2.33, 6.35, 28.95], [-4.74, 2.36, 28.94], [-6.12, 5.98, 28.52], [-0.11, 0.41, 28.15], [-2.49, 1.37, 27.53], [-7.98, 1.64, 27.22], [-9.38, 5.42, 27.11], [-0.29, 2.65, 26.71], [-1.65, 6.45, 26.33], [-2.77, 3.68, 25.92], [-4.16, 0.03, 25.82], [-9.65, 0.29, 25.51], [-1.82, 1.26, 24.89], [-6.16, 3.23, 24.42], [-7.59, 6.86, 23.79], [-9.75, 2.72, 24.04], [-1.0, 6.38, 23.66], [-5.27, 0.87, 23.3], [-7.51, 1.88, 22.47], [-2.9, 2.2, 22.58], [-4.44, 5.86, 22.33], [-5.32, 3.19, 21.83], [-6.66, 7.11, 21.18], [-7.24, 4.57, 19.98], [-9.03, 1.03, 20.42], [-4.38, 0.72, 20.79], [-6.41, 1.84, 19.63], [-3.71, 3.18, 19.6], [-2.1, 7.01, 20.01]], "relaxed_positions_A": [[-1.28, 1.92, 6.8], [-3.82, 5.53, 6.8], [-1.27, 4.53, 6.7], [-3.84, 2.92, 6.7], [-1.27, 6.5, 8.28], [-3.83, 0.94, 8.28], [-5.1, 3.72, 8.85], [-2.55, 3.72, 8.84], [-3.83, 5.99, 9.23], [-1.28, 1.45, 9.23], [-1.28, 5.18, 10.61], [-3.83, 2.25, 10.61], [-5.1, 0.0, 11.0], [-2.55, 0.0, 11.0], [-3.83, 4.65, 11.52], [-1.28, 2.79, 11.52], [-1.27, 5.59, 13.11], [-3.84, 1.85, 13.15], [-1.29, 0.8, 13.12], [-3.82, 6.63, 13.14], [-1.32, 2.79, 14.69], [-3.85, 4.62, 14.7], [-5.11, 7.41, 15.29], [-2.55, 7.46, 15.3], [-3.92, 2.25, 15.68], [-1.26, 5.14, 15.57], [-1.21, 1.49, 17.04], [-3.85, 5.93, 17.04], [-5.18, 3.78, 17.45], [-2.52, 3.7, 17.31], [-3.78, 0.87, 17.99], [-1.2, 6.46, 17.71], [-6.39, 1.92, 6.8], [-8.93, 5.53, 6.8], [-6.37, 4.53, 6.7], [-8.94, 2.92, 6.7], [-6.38, 6.5, 8.28], [-8.93, 0.94, 8.28], [-0.0, 3.72, 8.85], [-7.65, 3.72, 8.84], [-8.93, 5.99, 9.23], [-6.38, 1.45, 9.23], [-6.38, 5.18, 10.61], [-8.93, 2.25, 10.61], [-0.0, 0.0, 11.0], [-7.65, 0.0, 11.0], [-8.93, 4.65, 11.52], [-6.38, 2.79, 11.52], [-6.37, 5.59, 13.15], [-8.94, 1.87, 13.13], [-6.39, 0.81, 13.14], [-8.91, 6.64, 13.13], [-6.43, 2.81, 14.75], [-8.94, 4.66, 14.71], [-10.2, 7.43, 15.25], [-7.65, 0.05, 15.31], [-9.01, 2.3, 15.63], [-6.43, 5.2, 15.69], [-6.3, 1.47, 17.08], [-8.87, 5.97, 17.04], [-10.18, 3.75, 17.52], [-7.7, 3.68, 17.41], [-8.84, 0.96, 17.82], [-6.32, 6.54, 18.03], [-6.05, 2.2, 34.34], [-7.58, 6.05, 33.9], [-5.31, 7.32, 33.05], [-7.58, 0.96, 32.46], [-2.95, 1.03, 32.24], [-4.3, 4.92, 32.02], [-5.39, 2.16, 31.67], [-6.77, 6.01, 31.27], [-7.92, 3.27, 30.94], [-9.35, 7.06, 30.81], [-4.61, 7.3, 30.42], [-6.99, 0.83, 29.84], [-1.0, 2.7, 29.43], [-2.36, 6.32, 29.03], [-4.77, 2.32, 29.02], [-6.15, 5.95, 28.6], [-0.14, 0.37, 28.23], [-2.51, 1.34, 27.61], [-8.01, 1.6, 27.29], [-9.4, 5.39, 27.19], [-0.32, 2.61, 26.79], [-1.68, 6.41, 26.41], [-2.79, 3.64, 26.0], [-4.19, -0.01, 25.9], [-9.68, 0.25, 25.59], [-1.84, 1.22, 24.96], [-6.14, 3.17, 24.44], [-7.64, 6.84, 23.83], [-9.76, 2.68, 24.13], [-1.04, 6.35, 23.76], [-5.31, 0.82, 23.31], [-7.54, 1.86, 22.51], [-2.9, 2.12, 22.61], [-4.47, 5.83, 22.38], [-5.34, 3.14, 21.86], [-6.69, 7.08, 21.19], [-7.27, 4.55, 19.99], [-9.06, 1.03, 20.45], [-4.42, 0.64, 20.79], [-6.4, 1.82, 19.66], [-3.73, 3.13, 19.66], [-2.15, 6.89, 20.01]], "largest_force_eV_per_A": 0.063}, "notes_on_the_results": {"warnings": ["The joined cell has rearranged, moving an atom of Te in Mo₃Te₄ by 4.1 Å, and another search could end elsewhere.", "The crystals have begun to react or mix, and the values include that. These atoms have lost at least half of their shortest bonds to their own crystal, and are bonded to the other: 1 Te of Mo₃Te₄ (from Mo to Ti)."]}, "run_times": ["structure search with the learned potential PET-MAD and D3 (106 atoms): 254 s on 16 vCPUs (AMD EPYC).", "r²SCAN+rVV10 relaxation of a slab in our DFT code, 7 runs (42 to 106 atoms): 34 to 199 s each on 16 vCPUs (AMD EPYC).", "r²SCAN+rVV10 single point of a slab in our DFT code, 7 runs (42 to 106 atoms): 34 to 413 s each on 16 vCPUs (AMD EPYC, Intel Xeon)."]}